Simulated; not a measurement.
{"formula": "La2AgInTe5", "space_group": "Cmc2_1", "property": "band gap", "method": {"name": "HSE06, without phonons or spin–orbit coupling, but for the values that name the coupling", "program": "dft", "known_error": "In our tests on 80 compounds of Cu or Ag, HSE06 missed the measured gap by 0.35 eV on average, and was usually too narrow."}, "notes": ["HSE06's band edges were sought on its k-mesh, at points where the ground state's bands lie at or near their edges, and where its own levels pointed to a narrower gap. So a place that symmetry doesn't fix is usually taken from those bands, and is only rough.", "The change that spin–orbit coupling makes to the gap is from HSE06 made self-consistent with it.", "Coordinates of k are in the reciprocal axes of the conventional cell."], "values": {"band_gap_eV": 1.05, "gap_type": "indirect", "valence_top_at": "near k = (0.19, 1, 0)", "conduction_bottom_at": "near k = (0, 0, 0.11)", "least_direct_gap_eV": 1.26, "least_direct_gap_at": "near k = (0, 0, 0.11)", "band_gap_with_spin_orbit_eV": 1.0, "gap_type_with_spin_orbit": "indirect, but nearly direct", "least_direct_gap_with_spin_orbit_eV": 1.02}, "structure": {"cell": {"a": 4.433, "b": 19.508, "c": 12.926}, "sites": [["Ag", "4a", 0, 0.226, 0], ["La", "4a", 0, 0.1202, 0.279], ["La", "4a", 0, 0.1243, 0.658], ["In", "4a", 0, 0.4103, 0.4492], ["Te", "4a", 0, 0.0353, 0.0525], ["Te", "4a", 0, 0.298, 0.6387], ["Te", "4a", 0, 0.2988, 0.3139], ["Te", "4a", 0, 0.3657, 0.97], ["Te", "4a", 0, 0.49, 0.2591]], "relaxed_in": "r²SCAN+rVV10", "starting_structure": "a calculated one from the Alexandria database"}, "ground_state": {"method": "r²SCAN+rVV10", "program": "dft", "energy_above_hull_meV_per_atom": 49, "band_gap_eV": 0.79, "band_gap_with_spin_orbit_eV": 0.74, "magnetic_order": "none"}, "run_times": {"this_property": ["HSE06 single point with band energies (18 atoms, 24 k-points, bands at 4 k-points): 50 s on 32 vCPUs (AMD EPYC).", "HSE06 single point with band energies (18 atoms, 10 k-points, bands at 2 k-points): 50 s on 16 vCPUs (AMD EPYC).", "HSE06 single point (18 atoms, 24 k-points): 46 s on 32 vCPUs (AMD EPYC).", "HSE06+SOC single point with band energies (18 atoms, 10 k-points, bands at 2 k-points): 3.0 min on 32 vCPUs (AMD EPYC).", "Together these used 2.7 vCPU-hours."]}}